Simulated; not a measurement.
{"formula": "Rb2ZrF6", "space_group": "P-3m1", "property": "a first look at the phonon spectrum and its stability", "method": {"name": "harmonic phonons in a learned potential, starting from the crystal as relaxed in r²SCAN", "program": "the learned potential PET-OMAD", "settings": {"potential": "PET-OMAD"}, "run_in": "PET-OMAD", "by_quantity": ["standard entropy: PET-OMAD, harmonic, on a structure that the potential relaxed and DFT didn't, at 298 K", "heat capacity: PET-OMAD, harmonic, at constant volume, on a structure that the potential relaxed and DFT didn't, at 298 K", "highest phonon at Γ without LO–TO splitting: PET-OMAD, harmonic, on a structure that the potential relaxed and DFT didn't"], "in_general": "The potential, and not DFT, relaxes the crystal. Force constants come from moving each atom in a supercell. A potential has no electric fields or spins, so the LO–TO splitting is missing. In PET-MAD, 14 of 217 non-magnetic crystals known at room temperature have imaginary modes, and nine in ten of the stable ones' entropies lie within 8% of measured ones (CRC Handbook; Robie and Hemingway, 1995). The potential gives the forces, and no DFT is run. Our own scripts relax the crystal, and find the force constants and frequencies at the calculated wavevectors. phonopy interpolates, and the scripts sum over its modes."}, "notes": ["Dispersion: every mode's frequency in cm⁻¹ along three lines from Γ, in the reciprocal axes of the conventional cell, up to the wave that doubles the primitive cell. A point with * is interpolated."], "values": {"has_no_imaginary_phonon_by_a_learned_potential": true, "lowest_optical_phonon_at_Γ_(negative_if_imaginary)_by_a_learned_potential_in_cm⁻¹": 22, "highest_phonon_at_Γ_without_the_LO_shift_by_a_learned_potential_in_cm⁻¹": 563, "lowest_phonon_among_the_waves_that_double_the_cell_(negative_if_imaginary)_by_a_learned_potential_in_cm⁻¹": 42, "most_imaginary_phonon_(negative_or_0_if_there_is_none)_by_a_learned_potential_in_cm⁻¹": 0, "top_of_the_phonon_spectrum_by_a_learned_potential_in_cm⁻¹": 574, "mean_phonon_frequency_by_a_learned_potential_in_cm⁻¹": 204, "ratio_of_the_lowest_phonon_gap's_upper_edge_to_its_lower_(1_if_there_is_no_gap)_by_a_learned_potential": 1.86, "zero-point_energy_by_a_learned_potential_in_meV_per_atom": 37.8, "vibrational_entropy_at_298_K_by_a_learned_potential_in_J/(K·mol_of_atoms)": 35.4, "harmonic_heat_capacity_at_298_K_by_a_learned_potential_in_J/(K·mol_of_atoms)": 22.2}, "structure": {"cell": {"a": 6.127, "c": 4.768}, "sites": [["Rb", "2d", "1/3", "2/3", 0.302], ["Zr", "1a", 0, 0, 0], ["F", "6i", 0.1592, 0.8408, 0.7694]], "relaxed_in": "r²SCAN", "starting_structure": "a measured one from the Crystallography Open Database"}, "notes_on_the_results": {"notes": ["Harmonic phonons in the learned potential PET-OMAD, which learned PBEsol, from moving each atom in a supercell at least 12 Å across. The potential itself relaxed the crystal, to 17.28 Å³ per atom, and every value here is for that structure, which DFT didn't relax. The potential has no electric fields, so a polar insulator's LO–TO splitting is missing, and the top of its spectrum may be too low.", "Stability: no mode is imaginary at the wavevectors that were calculated, and the interpolation finds none between them, though it can miss a weak instability to a uniform strain.", "At Γ the optical modes are at 22, 66 (×2), 75, 77, 78 (×2), 86 (×2), 134 (×2), 138, 159, 206 (×2), 221 (×2), 239, 454 (×2), 482, 491 (×2) and 563 cm⁻¹. The whole spectrum's top is 574 cm⁻¹.", "On the zone's boundary, where a wave doubles the cell, the lowest mode at each point is 42 cm⁻¹ at M, 48 cm⁻¹ at L and 57 cm⁻¹ at A. The softest has 50% of its kinetic energy on F, 32% on Zr and 19% on Rb, and moves the atoms mostly along c. F moves furthest.", "Branches, with each element's share of their kinetic energy: 21 from 0 to 244 cm⁻¹ (61% F, 29% Rb, 10% Zr); 6 from 453 to 574 cm⁻¹ (85% F, 15% Zr). The gap between them is 209 cm⁻¹ wide, and the frequency of its upper edge is 1.86 times that of its lower edge.", "The mean frequency is 204 cm⁻¹. By element it is 74 for Rb, 229 for Zr and 243 for F. At 298 K the root-mean-square displacement along one axis, averaged over all directions, is 0.147 Å for Rb, 0.114 Å for Zr and 0.191 Å for F. No displacement here counts as a value, and each may be far off, since they rest on a mode that is too near zero beside the calculation's noise.", "The zero-point energy is 37.8 meV per atom, and the vibrational free energy, with it, is −23 meV per atom at 298 K, −162 at 600 K and −404 at 1000 K. At 298 K the entropy is 35.4 and the heat capacity at constant volume 22.2 J/(K·mol of atoms), which is 89% of 3R. These leave out anharmonicity, thermal expansion and any part of the electrons or spins.", "Along (ζ, 0, 0), ζ = 0: 0 (×3), 22, 66 (×2), 75, 77, 78 (×2), 86 (×2), 134 (×2), 138, 159, 206 (×2), 221 (×2), 239, 454 (×2), 482, 491 (×2), 563; ζ = 1/4*: 25, 31, 42, 52, 62, 67, 70, 73, 78, 85, 89, 102, 131, 138, 146, 154, 203, 211, 220, 229, 239, 453, 457, 479, 493, 521, 572; ζ = 1/2: 42, 47, 50, 56, 59, 60, 78, 78, 88, 88, 92, 101, 126, 140, 151, 154, 208, 211, 229, 231, 234, 453, 461, 474, 494, 563, 567.", "Along (ζ, ζ, 0), ζ = 0: as above; ζ = 1/3*: 47, 48, 57 (×2), 65, 78 (×2), 80 (×2), 85 (×2), 102, 135 (×2), 150, 158, 204 (×2), 232, 234 (×2), 457 (×2), 460, 543 (×2), 563; ζ = 1/2: 42, 47, 50, 56, 59, 60, 78, 78, 88, 88, 92, 101, 126, 140, 151, 154, 208, 211, 229, 231, 234, 453, 461, 474, 494, 563, 567.", "Along (0, 0, ζ), ζ = 0: as above; ζ = 1/4: 29 (×2), 45, 48, 57 (×2), 76 (×2), 78, 85 (×2), 100, 118 (×2), 134, 207, 208 (×2), 226 (×2), 234, 455 (×2), 487 (×2), 542, 562; ζ = 1/2: 57 (×2), 58 (×2), 62, 64 (×2), 76, 81 (×2), 84, 89, 94 (×2), 127, 211 (×2), 220, 220, 230 (×2), 458 (×2), 482 (×2), 546, 564."]}, "run_times": {"this_calculation": ["The learned potential PET-OMAD, relaxation, and finite-displacement phonons in a supercell (144 atoms, 54 displacements): 24 s on 4 vCPUs (AMD EPYC).", "phonopy, phonon spectrum and thermal properties from given force constants (9 atoms): 2 s on 4 vCPUs (AMD EPYC).", "phonopy, phonon dispersion from given force constants (9 atoms): 2 s on 4 vCPUs (AMD EPYC).", "Together these used 1.9 vCPU-minutes."]}}